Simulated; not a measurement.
{"formula": "Cs4RbKBi2", "space_group": "P-6m2", "property": "spin–orbit splittings at the band edges", "method": {"name": "r²SCAN with spin–orbit coupling", "program": "dft", "known_error": "In our tests on 11 semiconductors with no atom heavier than tellurium, r²SCAN's split-off energies were typically 5% under the measured ones (in Carrier and Wei, arXiv:cond-mat/0403409), while its gaps are usually too narrow, and its spin splittings have had only one test against measurement (Sakano et al., arXiv:1205.3005)."}, "notes": ["The bands, and so the gap, were made self-consistent with spin–orbit coupling, with no atom moved.", "Coordinates of k are in the reciprocal axes of the conventional cell.", "The remaining notes are on the crystal's structure and ground state.", "Without spin–orbit coupling, the gap in r²SCAN+rVV10 of a compound of Pb, Bi or Po can be far wider than the real one, as it is in PbTe and Bi₂Te₃.", "With spin–orbit coupling a gap in r²SCAN+rVV10 is usually too narrow, so it needn't be nearer the real one than the gap without."], "caution": "Some of these results are doubtful; see the notes after them.", "values": {"r²SCAN_gap_without_the_coupling_eV": 0.28, "r²SCAN_gap_with_the_coupling_eV": 0.07, "valence_top_at": "near k = (0.48, 0.04, 0)", "conduction_bottom_at": "Γ", "valence_spin_splitting_meV": 14, "valence_spin_splitting_coefficient_α_eV_Å": 0.17, "conduction_spin_splitting_meV": 0, "conduction_spin_splitting_coefficient_α_eV_Å": "under 0.05"}, "structure": {"cell": {"a": 6.382, "c": 11.976}, "sites": [["Cs", "2g", 0, 0, 0.3342], ["Cs", "2h", "1/3", "2/3", 0.1656], ["Rb", "1e", "2/3", "1/3", 0], ["K", "1f", "2/3", "1/3", 0.5], ["Bi", "1a", 0, 0, 0], ["Bi", "1d", "1/3", "2/3", 0.5]], "relaxed_in": "r²SCAN+rVV10", "starting_structure": "a calculated one from the Open Quantum Materials Database"}, "ground_state": {"method": "r²SCAN+rVV10", "program": "dft", "energy_above_hull_meV_per_atom": 15, "magnetic_order": "none"}, "notes_on_the_results": {"notes": ["In so narrow a gap the coupling may have inverted the bands, which this calculation doesn't check.", "Without the coupling, neither edge is a threefold level that lies clear of the other bands, so no split-off energy is given.", "Spins at the valence edge: the band's two branches lie 14 meV apart. The edge lies 0.041 Å⁻¹ from M, where time reversal makes them meet, and 2.0 meV higher than the band there. Near M they part by 2αk, with a linear coefficient α of 0.17 eV Å along [0 1 0], 0.06 along [0 0 1], and next to nothing at right angles to both. The spins keep mostly to one axis, along [0 0 1]. Their component along it makes up 91% of their squared length, with each direction of k weighted by its splitting squared. Rashba's pattern makes up 22% of the spins' squared length, with the same weights.", "Spins at the conduction edge: the band's two branches lie within 1 meV of each other. Near Γ they have no splitting that is linear in k, or one with a coefficient under 0.05 eV Å.", "The remaining notes are on the crystal's structure and ground state.", "Spin–orbit coupling takes the ground state's density of states at the Fermi level from 0.00 to 0.22 per eV per atom."]}, "run_times": {"this_property": ["r²SCAN single point, 2 runs (8 atoms): 6 s (32 k-points) and 28 s (144 k-points) on 4 vCPUs.", "r²SCAN single point with band energies, 2 runs (8 atoms, 75 k-points): 13 s (bands at 18 k-points) and 48 s (bands at 56 k-points) on 4 vCPUs.", "r²SCAN+SOC single point with band energies (8 atoms, 75 k-points, with a search for the band edges over many further k-points): 75 s on 16 vCPUs (Intel Xeon).", "Together these used 26 vCPU-minutes."]}}